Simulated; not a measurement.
{"material": "amorphous Sn₇₉Si₁₃Zn₈ oxide", "family": "amorphous oxide semiconductors", "design": {"base": "Sn", "second": "Zn", "second_percent": 8, "third": "Si", "third_percent": 13, "fourth": null, "fourth_percent": 0}, "nominal_atomic_percent": {"O": 65.75, "Si": 4.45, "Sn": 27.05, "Zn": 2.74}, "method": "One cell of this glass, which learned potentials quenched from the melt and DFT then relaxed. One cell's values scatter about the glass's. Springs kept the hot anions from pairing. So fast a quench leaves more disorder than a real glass has, and the composition may really crystallise or unmix. VASP then calculated the cells in r²SCAN+rVV10 at one k-point, without spin. A cell counts as relaxed if no force is over 0.15 eV/Å. A learned potential proposes how the ions follow a strain or a field, and directions in which it slides are pinned. That can leave one cell's modulus a fifth too high. The moduli are Voigt's averages, an upper bound. Neighbours are counted within 1.32 times the cation's usual distance to its three nearest anions, and their means are over the cations. The mean bond length averages each kind of bond's median. The formation energy is from the elements' crystals and molecules, whose runs had their own cutoff and k-meshes, with no correction. The electrons' responses are plain r²SCAN's. ε∞ is from our DFT code, by perturbation theory on a 3×3×3 mesh, with the cells as VASP had relaxed them. The ions' part of κ is VASP's, with Born charges from a finite field at one k-point. The spectrum is VASP's, of independent electrons on a 3×3×3 mesh, with the empty bands raised by HSE06's shift. Tauc's line is fitted where α is 30,000 to 200,000 per cm, and no gap is given where it ends well below the cells' lowest transitions. The index is at 633 nm, from our DFT code's ε∞, with that spectrum's dispersion.", "check_against_measurements": {"summary": "Against measurements on dense films and bulk glasses of oxides and oxynitrides, this method's mean error, and its root-mean-square error in a change, were: density 1% low and 5% (45 cases); Young's modulus 18% low and 21% (29 cases); index 1% high and 3% (34 cases); dielectric constant κ 3% low and 37% (76 cases); Tauc gap 13% low and 23% (31 cases, and 1 with no value). Over amorphous materials of all sorts, they were 1% high and 2% for 50 bond lengths, and 1% high and 13% for 53 coordination numbers. No formation energy or thermal conductivity was compared. Those cases had ε∞ from VASP's finite field at one k-point, so the index and κ with our DFT code's ε∞ haven't been compared with measurements.", "properties": {"density": {"bar": "met", "least_change_taken_as_resolved": "12%"}, "Young's modulus": {"bar": "missed, with an error in a change of 21% (23% among films), against a bar of 11% and 64% for predicting no change", "least_change_taken_as_resolved": "26%"}, "refractive index": {"bar": "missed, with an error in a change of 4.1% among films, against a bar of 3.5% and 19% for predicting no change", "least_change_taken_as_resolved": "7%"}, "dielectric constant κ": {"bar": "missed, with an error in a change of 37% (45% among films), against a bar of 15% and 90% for predicting no change", "least_change_taken_as_resolved": "57%"}, "mean bond length": {"bar": "missed, with an error in a change of 2.7% among films, against a bar of 2% and 22% for predicting no change", "least_change_taken_as_resolved": "4%"}, "mean coordination number": {"bar": "missed, with an error in a change of 13% (15% among films), against a bar of 10% and 69% for predicting no change", "least_change_taken_as_resolved": "17%"}}}, "atoms_in_the_cell": {"O": 65, "Si": 4, "Sn": 27, "Zn": 3}, "density_g_per_cm3": 6.09, "youngs_modulus_gpa": 119.178, "mean_coordination": 5.559, "mean_bond_length_angstrom": 2.027, "formation_energy_ev_per_atom": -1.865, "static_dielectric_constant": 15.051, "refractive_index": 2.058, "bulk_modulus_gpa": 121.777, "shear_modulus_gpa": 44.573, "electronic_dielectric_constant": 4.051, "hse06_gap_between_levels_at_gamma_ev": 2.441, "failures": [], "structure_from_the_learned_potential": {"cubic_cell_side_angstrom": 10.757, "positions_angstrom": {"O": [[3.149, 4.278, 2.289], [6.628, 6.462, 6.654], [2.704, 10.226, 7.575], [6.542, 10.276, 4.307], [3.023, 9.929, 2.652], [8.19, 1.326, 9.925], [1.874, 8.252, 5.284], [10.473, 2.778, 9.412], [8.827, 1.597, 4.749], [9.907, 4.056, 5.307], [5.766, 1.372, 6.292], [1.573, 3.959, 0.136], [3.734, 6.674, 6.0], [4.117, 3.076, 10.164], [10.049, 5.273, 9.649], [8.29, 10.61, 7.449], [5.295, 8.756, 10.121], [8.635, 8.906, 2.898], [0.568, 10.386, 2.011], [5.643, 4.31, 1.175], [0.461, 0.613, 7.456], [6.686, 3.295, 9.151], [0.014, 5.415, 1.673], [1.513, 6.599, 10.054], [5.384, 4.875, 4.125], [9.051, 2.713, 7.231], [4.897, 8.255, 3.792], [6.761, 6.992, 1.333], [2.118, 9.333, 10.568], [10.117, 7.105, 4.298], [1.303, 4.985, 4.183], [8.956, 0.782, 1.883], [5.682, 10.033, 1.953], [10.531, 9.73, 4.319], [8.821, 5.424, 7.351], [3.443, 10.629, 5.266], [8.426, 7.66, 8.937], [5.788, 0.332, 8.844], [9.98, 8.028, 0.701], [3.228, 2.809, 5.166], [6.337, 1.869, 0.684], [8.335, 3.723, 0.475], [8.397, 4.463, 3.019], [0.346, 8.344, 8.265], [7.594, 9.462, 0.255], [7.266, 3.616, 5.648], [7.101, 6.836, 3.868], [5.148, 1.923, 3.358], [5.19, 3.84, 7.123], [1.714, 1.096, 10.036], [0.06, 2.913, 2.531], [3.151, 4.99, 8.803], [10.188, 10.456, 9.823], [3.114, 7.631, 8.317], [1.105, 5.905, 7.402], [1.9, 7.317, 2.431], [6.228, 5.903, 9.304], [4.159, 0.724, 0.519], [3.303, 1.935, 7.888], [8.36, 8.665, 5.602], [1.038, 1.565, 4.598], [3.828, 6.408, 0.498], [5.459, 8.843, 6.532], [1.282, 3.232, 7.393], [2.659, 1.809, 2.19]], "Si": [[2.202, 6.309, 8.555], [7.459, 2.603, 10.51], [9.36, 8.546, 4.332], [8.761, 2.946, 5.602]], "Sn": [[4.65, 10.609, 3.659], [4.453, 2.581, 1.479], [6.925, 7.663, 10.186], [2.043, 5.744, 1.282], [10.123, 5.195, 3.621], [1.205, 10.042, 8.883], [6.953, 4.746, 7.557], [10.314, 3.823, 0.458], [3.444, 8.731, 6.517], [5.24, 2.049, 8.176], [2.294, 0.192, 1.002], [5.272, 3.061, 5.121], [10.417, 4.314, 7.802], [6.828, 10.301, 6.264], [9.48, 1.082, 8.449], [9.478, 9.922, 0.893], [4.703, 5.003, 10.174], [6.72, 5.295, 2.558], [5.466, 6.808, 5.113], [2.164, 1.249, 6.328], [1.492, 8.906, 3.44], [1.957, 3.154, 3.552], [6.681, 8.551, 2.797], [10.309, 7.27, 9.705], [10.199, 1.061, 3.387], [5.927, 10.645, 0.017], [2.115, 2.905, 9.242]], "Zn": [[1.892, 6.248, 5.489], [3.52, 8.111, 10.278], [8.379, 7.371, 7.004]]}}, "structure_relaxed_by_dft": {"cubic_cell_side_angstrom": 10.748, "positions_angstrom": {"O": [[3.144, 4.286, 2.291], [6.594, 6.45, 6.644], [2.714, 10.214, 7.572], [6.532, 10.266, 4.303], [3.021, 9.92, 2.644], [8.197, 1.32, 9.929], [1.872, 8.256, 5.292], [10.473, 2.772, 9.411], [8.821, 1.586, 4.752], [9.898, 4.053, 5.309], [5.762, 1.373, 6.291], [1.579, 3.958, 0.135], [3.722, 6.66, 5.999], [4.12, 3.07, 10.15], [10.043, 5.264, 9.634], [8.291, 10.612, 7.442], [5.299, 8.747, 10.084], [8.631, 8.899, 2.897], [0.562, 10.384, 2.006], [5.641, 4.312, 1.177], [0.466, 0.612, 7.443], [6.697, 3.286, 9.136], [0.014, 5.416, 1.675], [1.507, 6.592, 10.053], [5.378, 4.858, 4.107], [9.037, 2.715, 7.232], [4.881, 8.224, 3.786], [6.774, 6.99, 1.337], [2.109, 9.319, 10.569], [10.115, 7.103, 4.303], [1.303, 4.97, 4.195], [8.925, 0.779, 1.897], [5.681, 10.008, 1.946], [10.526, 9.733, 4.322], [8.807, 5.425, 7.335], [3.432, 10.621, 5.253], [8.415, 7.648, 8.916], [5.778, 0.339, 8.835], [9.933, 8.012, 0.694], [3.234, 2.793, 5.154], [6.329, 1.868, 0.68], [8.327, 3.734, 0.473], [8.405, 4.453, 3.018], [0.349, 8.34, 8.253], [7.594, 9.466, 0.232], [7.254, 3.612, 5.643], [7.102, 6.818, 3.874], [5.155, 1.924, 3.35], [5.175, 3.847, 7.114], [1.728, 1.099, 10.023], [0.064, 2.901, 2.513], [3.148, 4.986, 8.8], [10.194, 10.448, 9.821], [3.115, 7.625, 8.312], [1.092, 5.901, 7.403], [1.874, 7.306, 2.446], [6.23, 5.894, 9.307], [4.158, 0.715, 0.523], [3.294, 1.934, 7.874], [8.344, 8.666, 5.595], [1.036, 1.562, 4.595], [3.827, 6.408, 0.502], [5.461, 8.843, 6.539], [1.275, 3.234, 7.376], [2.668, 1.807, 2.193]], "Si": [[2.197, 6.306, 8.552], [7.458, 2.602, 10.503], [9.358, 8.548, 4.334], [8.748, 2.941, 5.6]], "Sn": [[4.644, 10.613, 3.643], [4.46, 2.578, 1.473], [6.932, 7.659, 10.185], [2.044, 5.743, 1.284], [10.122, 5.199, 3.625], [1.214, 10.033, 8.873], [6.939, 4.749, 7.562], [10.309, 3.823, 0.46], [3.454, 8.719, 6.516], [5.226, 2.057, 8.175], [2.288, 0.197, 0.998], [5.271, 3.053, 5.119], [10.402, 4.313, 7.781], [6.821, 10.298, 6.264], [9.484, 1.084, 8.446], [9.465, 9.921, 0.894], [4.699, 5.003, 10.172], [6.733, 5.289, 2.549], [5.441, 6.768, 5.089], [2.162, 1.244, 6.316], [1.499, 8.906, 3.448], [1.96, 3.15, 3.55], [6.677, 8.545, 2.824], [10.298, 7.265, 9.689], [10.187, 1.061, 3.383], [5.922, 10.631, 0.011], [2.11, 2.911, 9.227]], "Zn": [[1.873, 6.25, 5.497], [3.523, 8.112, 10.269], [8.35, 7.362, 6.98]]}}, "run_times": ["melt and quench on the learned potential PET-MAD-S 1.6, 6 runs (99 to 102 atoms): 2,406 to 7,042 s each on 16 vCPUs (AMD EPYC).", "r²SCAN response to a field in our DFT code, 4 runs (99 to 102 atoms): 26 to 31 s each on one H100."]}